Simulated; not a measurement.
{"formula": "CdAl4As4Se", "space_group": "R3m", "property": "point defect", "of": {"defect": "As vacancy", "site": ["As", "3a", 0, 0, 0.0512]}, "method": {"name": "HSE06 supercell at one k-point, with the atoms held where r²SCAN left them after a search in PBEsol, and corrected for its size", "program": "VASP 6.6.1, with our DFT code for the band gap and the permittivities, and pydefect 0.10.1 for the correction", "known_error": "Seven anion vacancies' levels were 0.5 eV from measured ones on average."}, "notes": ["The remaining notes are on the crystal's structure and ground state.", "The gap in r²SCAN is typically 20 to 30% too narrow, by our tests."], "caution": "Some of these results are doubtful; see the notes after them.", "structure": {"cell": {"a": 4.05, "c": 50.354}, "sites": [["Cd", "3a", 0, 0, 0], ["Al", "3a", 0, 0, 0.1964], ["Al", "3a", 0, 0, 0.4], ["Al", "3a", 0, 0, 0.5944], ["Al", "3a", 0, 0, 0.7982], ["As", "3a", 0, 0, 0.0512], ["As", "3a", 0, 0, 0.2455], ["As", "3a", 0, 0, 0.4491], ["As", "3a", 0, 0, 0.8473], ["Se", "3a", 0, 0, 0.642]], "relaxed_in": "r²SCAN", "starting_structure": "a calculated one, made by putting other elements into a structure from the Materials Project or the Crystallography Open Database and relaxing it with the learned potential PET-OMat"}, "values": {"host_band_gap_eV": 2.24, "stable_charges": [3, 1, 0, -1], "further_charges_may_be_stable": true, "transition_levels": [{"charges": "+3/+1", "above_valence_band_eV": 0.41, "below_conduction_band_eV": 1.83}, {"charges": "+1/0", "above_valence_band_eV": 1.25, "below_conduction_band_eV": 0.99}, {"charges": "0/-1", "above_valence_band_eV": 1.61, "below_conduction_band_eV": 0.63}]}, "ground_state": {"method": "r²SCAN", "program": "our DFT code", "energy_above_hull_meV_per_atom": 11, "magnetic_order": "none"}, "notes_on_the_results": {"notes": ["Charges from +3 to −3 were calculated, in a supercell of 70 atoms whose images lie 10.7 Å apart. There, at one mean-value k-point, away from Γ, VASP relaxed 21 defect structures with PBEsol, and then, with r²SCAN, the best at each charge that the defect held. A relaxation stops, often at its first step in the second functional, once it is predicted to gain under 4 meV more in the first or 8 meV in the second, and that gain is counted. One that runs out of steps may have up to 50 meV left. The size correction (after Kumagai and Oba) uses a static permittivity of 10.2 to 10.5 by axis. Of three sites it is on the one that is lowest at a charge of +3, by 0.39 and 0.81 eV in PBEsol. Its other charges were started only there, and on another site its levels may differ. Of the four sites that As has, only three were calculated.", "VASP then ran HSE06 on seven of the defect's structures and on the perfect cell, with the atoms held. Those are the states that were stable in r²SCAN or might become so, and the hybrid hasn't tested any other charge. The valence-band top is the perfect cell's highest level, moved by r²SCAN's step from its k-point to the true top, and the gap of 2.2 eV is HSE06's by our DFT code.", "As the Fermi level rises through the gap, the defect's charge goes from +3 to +1, then 0, then −1. (+3/+1) lies 0.41 eV above the valence-band top and 1.83 eV below the conduction-band bottom. It takes more than one electron at once (negative U), and there the charge +2 lies 0.37 eV higher. (+1/0) lies 1.25 eV above the valence-band top and 0.99 eV below the conduction-band bottom. (0/−1) lies 1.61 eV above the valence-band top and 0.63 eV below the conduction-band bottom.", "Counting from the valence-band top, the study from r²SCAN's energies, in the same gap, has (+3/+1) at 0.28 eV; (+1/0) at 1.15 eV; (0/−1) at 1.60 eV.", "At a charge of +3, its 3 nearest Al (at first 2.46 Å away) move about 0.6 Å outwards, and its nearest Cd (at first 2.58 Å away) moves about 0.95 Å outwards. At a charge of +1, one Cd atom nearby moves 1.2 Å towards the site, and then has 3 Se at 2.96 to 3.20 Å and 2 Al at 3.08 to 3.45 Å. At a charge of 0, with one unpaired electron and 59% of the atoms' spin on one Cd and two Al, one Cd atom nearby moves 2.3 Å, into the empty site, and then has 3 Al at 2.72 to 2.92 Å. At a charge of −1, one Cd atom nearby moves 1.3 Å towards the site, and then has 1 Al at 2.71 Å and 2 Se at 2.98 Å.", "At a charge of 0 it has in effect become Cd on As's site beside a vacancy of Cd. No barrier to that change was calculated, so a plain vacancy may persist, with other levels. Only the nearest neighbours are listed, so longer bonds may be left out.", "The study in r²SCAN has these doubts, which the hybrid hasn't tested. With the Fermi level at the valence-band top, Se on As's site and a distant vacancy of Se together cost 1.6 eV less, so there this vacancy may turn into such a pair."]}, "run_times": {"this_property": ["Our DFT code, r²SCAN single point (10 atoms, 49 k-points): 10 s on 4 vCPUs (AMD EPYC).", "Our DFT code, HSE06 single point with band energies (10 atoms, 49 k-points, bands at 1 k-point): 46 s on 16 vCPUs (AMD EPYC).", "Our DFT code, r²SCAN single point with band energies (10 atoms, 100 k-points, bands at 4 k-points): 12 s on 4 vCPUs (AMD EPYC).", "Our DFT code, r²SCAN DFPT Γ-point phonons, permittivity and Born charges with their ground state (10 atoms, 100 k-points, 675-point k-mesh for the density and further k-points of its own for the field's response): 54 s on 16 vCPUs (AMD EPYC).", "pydefect, finite-size charge corrections, 30 runs: 2 to 3 s each on 4 vCPUs, summing to 77 s.", "Its runs, timed or not, include those on the perfect crystal, and the semilocal search for the defect's structures."]}}